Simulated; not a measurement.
{"formula": "Zr2V6Sb9", "space_group": "P4/nmm", "property": "electric field gradients and quadrupole couplings", "method": {"name": "r²SCAN", "program": "dft", "known_error": "In our tests on 74 crystals, none a known magnet or with a U, 83 quadrupole couplings lay typically 10% from the measured ones, but small ones can be far off, and in four salts with nearly degenerate d orbitals Fe's Mössbauer splittings were mostly 1.6 to 3 times too large."}, "notes": ["The gradients are for atoms at rest. Vzz is the tensor's principal value of largest size. A coupling is the size of eQVzz/h, for the isotope's tabulated quadrupole moment Q (Stone, IAEA, INDC(NDS)-0833, 2021). A site's number counts its element's sites in the structure's order.", "Spin–orbit coupling is left out, which can move the gradients at and beside Sb. In our tests it moved some heavy elements' by next to nothing, and Bi's in Bi₂Se₃ by over half.", "The remaining notes are on the crystal's structure and ground state.", "r²SCAN can give a metal moments that are too large, or that the real one lacks, and can choose the wrong order.", "r²SCAN's large moments on V made several metals' volumes over 5% too large in our tests."], "caution": "The crystal's structure or ground state is in some doubt; see the notes after the results.", "values": {"sites": {"Zr1": {"Vzz_1e21_V_per_m2": -1.94, "asymmetry": 0.56, "isotope": "91Zr", "quadrupole_coupling_size_MHz": 8.25, "highest_NQR_line_MHz": 2.35}, "Zr2": {"Vzz_1e21_V_per_m2": -1.96, "asymmetry": 0.2, "isotope": "91Zr", "quadrupole_coupling_size_MHz": 8.35, "highest_NQR_line_MHz": 2.48}, "V1": {"Vzz_1e21_V_per_m2": -3.28, "asymmetry": 0.08, "isotope": "51V", "quadrupole_coupling_size_MHz": 4.13, "highest_NQR_line_MHz": 0.884}, "V2": {"Vzz_1e21_V_per_m2": 2.16, "asymmetry": 0.77, "isotope": "51V", "quadrupole_coupling_size_MHz": 2.71, "highest_NQR_line_MHz": 0.545}, "Sb1": {"Vzz_1e21_V_per_m2": -9.07, "asymmetry": 0.66, "Vzz_axis": "along c", "isotope": "121Sb", "quadrupole_coupling_size_MHz": 119, "highest_NQR_line_MHz": 33.3}, "Sb2": {"Vzz_1e21_V_per_m2": -17.7, "asymmetry": 0.42, "Vzz_axis": "towards a neighbouring V", "isotope": "121Sb", "quadrupole_coupling_size_MHz": 232, "highest_NQR_line_MHz": 67.4}, "Sb3": {"Vzz_1e21_V_per_m2": -18.2, "asymmetry": 0.71, "isotope": "121Sb", "quadrupole_coupling_size_MHz": 239, "highest_NQR_line_MHz": 66.2}}}, "structure": {"origin_choice": 2, "cell": {"a": 9.881, "c": 7.237}, "sites": [["Zr", "2c", 0.25, 0.25, 0.088], ["Zr", "2c", 0.25, 0.25, 0.5927], ["V", "4d", 0, 0, 0], ["V", "8i", 0.25, 0.6076, 0.1698], ["Sb", "2b", 0.75, 0.25, 0.5], ["Sb", "8i", 0.25, 0.0001, 0.8236], ["Sb", "8j", 0.0787, 0.0787, 0.3519]], "relaxed_in": "r²SCAN", "starting_structure": "a calculated one from the Materials Project"}, "ground_state": {"method": "r²SCAN", "program": "dft", "energy_above_hull_meV_per_atom": 56, "magnetic_order": "antiferromagnetic"}, "notes_on_the_results": {"notes": ["By Löwdin's projections, Sb1's p orbital along the axis of Vzz holds 1.22 electrons, and the two across it 1.17 each on average; Sb2's p orbital along the axis of Vzz holds 1.31 electrons, and the two across it 1.17 each on average; Sb3's p orbital along the axis of Vzz holds 1.26 electrons, and the two across it 1.12 each on average. These counts move charge from anions to cations, so they compare only between sites with like neighbours, and to about 0.03 electron. In our tests an imbalance of under 0.2 electron followed the gradient poorly.", "At Zr1, Zr2, V1 and V2, a coarser mesh of k-points may change the gradient by up to a quarter, or by 0.04 × 10²¹ V/m² where it is small.", "The gradients are those of the magnetic state, whose order, uneven filling of the orbitals or slight distortion can give a site a gradient or an asymmetry that the structure's symmetry forbids. Where it makes a site's atoms differ, the largest is given. Vzz runs from −17.7 to −16.9 at Sb2, from −18.2 to +15.4 at Sb3 and from +1.58 to +2.16 at V2. An NQR line leaves out the hyperfine field of that order, which would split it.", "The remaining notes are on the crystal's structure and ground state.", "A non-collinear magnetic order, of which none was calculated, is likely to be lower.", "In its magnetic order, a distortion strains the crystal by up to 0.6% and shifts atoms by up to 0.06 Å, which is averaged out in the structure that is given."]}, "run_times": {"this_property": ["r²SCAN single point with electric field gradients, 2 runs (34 atoms, spin-polarised): 5.9 min (72 k-points) and 15 min (160 k-points) on 16 vCPUs (AMD EPYC).", "r²SCAN single point (34 atoms, 128 k-points, spin-polarised): 14 min on 16 vCPUs (AMD EPYC).", "Together these used 9.2 vCPU-hours."]}}